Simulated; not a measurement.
{"formula": "Na2Ag2US4", "space_group": "C2/m", "property": "magnetic ground state among collinear orders", "method": {"name": "r²SCAN", "program": "dft", "known_error": "On compounds of Ce, Yb and the actinides in our tests, it told rightly whether a magnet has a net moment or is an antiferromagnet in 29 of 41, and gave moments to 30 of 43 that have no magnetic order. Its competing phases and elements may have used any of our builds. Put on one zero, their energies agreed within 0.13 meV per atom in nine of ten, but about one magnetic run in fifty ended in another state."}, "notes": ["The moments are spins alone, and a site's is that within a sphere whose radius is about 0.4 of its atom's shortest bond.", "A label such as S1 counts that element's sites, in the structure's order.", "The values with spin–orbit coupling rest on a further run, with no atom moved and the spins started along c. All the others leave it out. A small change in an actinide's spin doesn't show that the coupling matters little.", "A partly filled 5f shell has several states in r²SCAN, and a calculation can end in one that is up to 0.1 eV per atom above the lowest, with another gap and another ranking of the magnetic orders.", "The moments on uranium are the spins alone, without the orbital moment, which opposes the spin and is usually as large or larger. The real moments on uranium, and their order, may be quite different, or they may vanish.", "r²SCAN puts the filled 5f levels of uranium too high and the empty ones too low, so the real gap may be much wider than r²SCAN's.", "With spin–orbit coupling a gap in r²SCAN is usually too narrow, so it needn't be nearer the real one than the gap without."], "caution": "Some of these results are doubtful; see the notes after them.", "structure": {"cell": {"a": 14.998, "b": 4.048, "c": 7.588, "beta": 118.95}, "sites": [["Na", "4i", 0.1519, 0, 0.5465], ["Ag", "4i", 0.3256, 0, 0.0454], ["U", "2a", 0, 0, 0], ["S", "4i", 0.2078, 0, 0.2094], ["S", "4i", 0.486, 0, 0.7418]], "relaxed_in": "r²SCAN", "starting_structure": "a calculated one from the Alexandria database"}, "values": {"magnetic_order": "ferromagnetic", "kind_of_order_is_decided_in_this_method": false, "net_moment_μB_per_formula_unit": 2.0, "magnetisation_T": 0.12, "site_moments_μB": {"U": 1.94, "S1": -0.04, "S2": -0.04}, "with_spin_orbit": {"sizes_of_spin_moments_μB": {"U": 1.79}, "net_spin_moment_μB_per_formula_unit": 1.88}, "without_it_on_the_same_k_points": {"sizes_of_spin_moments_μB": {"U": 1.94}, "net_spin_moment_μB_per_formula_unit": 2.0}, "list_of_orders": [{"order": "spins opposed in none of the U–U pairs at 4.05 Å, all at 7.59 Å and all at 7.77 Å", "energy_meV_per_magnetic_atom": -43}, {"order": "spins opposed in all of the U–U pairs at 4.05 Å, all at 7.59 Å and half at 7.77 Å", "energy_meV_per_magnetic_atom": -26}, {"order": "spins opposed in all of the U–U pairs at 4.05 Å, none at 7.59 Å and half at 7.77 Å", "energy_meV_per_magnetic_atom": -25}, {"order": "spins opposed in none of the U–U pairs at 4.05 Å, none at 7.59 Å and all at 7.77 Å", "energy_meV_per_magnetic_atom": -0.5}, {"order": "parallel spins", "energy_meV_per_magnetic_atom": 0}]}, "ground_state": {"method": "r²SCAN", "program": "dft", "energy_above_hull_meV_per_atom": 42}, "notes_on_the_results": {"notes": ["By their coarse meshes of k-points, the list's energies can be several meV off.", "The magnetic order is undecided, since the lowest states are too close to rank with confidence. One of them has opposed spins and no net moment, and the values are for another.", "No state is clearly lower than this one, of those found from seven collinear starts. The list's distances and energies, per U, are from rougher runs with fewer k-points, on the structure relaxed from parallel spins. With the full k-points, and relaxed only where that promised a gain, the best other state lies 0.2 meV per U lower. That is so slight that parallel spins are shown by convention. The list leaves out further states, from +42 up.", "The rougher runs and the final ones disagree by far more than their k-points explain, so they probably reached different fillings of the orbitals. So the differences from parallel spins in the list aren't couplings of the spins, and the order is in doubt."]}}